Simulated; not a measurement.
{"formula": "Ni6As", "space_group": "P4/mmm", "property": "electric field gradients and quadrupole couplings", "method": {"name": "r²SCAN", "program": "our DFT code", "known_error": "In our tests on 74 crystals, none a known magnet or with a U, 83 quadrupole couplings lay typically 10% from the measured ones, but small ones can be far off, and in four salts with nearly degenerate d orbitals Fe's Mössbauer splittings were mostly 1.6 to 3 times too large."}, "notes": ["The gradients are for atoms at rest. Vzz is the tensor's principal value of largest size. A coupling is the size of eQVzz/h, for the isotope's tabulated quadrupole moment Q (Stone, IAEA, INDC(NDS)-0833, 2021). A site's number counts its element's sites in the structure's order.", "The gradients are those of the magnetic state, whose order, uneven filling of the orbitals or slight distortion can give a site a gradient or an asymmetry that the structure's symmetry forbids. Where it makes a site's atoms differ, the largest is given. An NQR line leaves out the hyperfine field of that order, which would split it.", "The remaining notes are on the crystal's structure and ground state.", "r²SCAN can give a metal moments that are too large, or that the real one lacks, and can choose the wrong order."], "caution": "Some of these results are doubtful; see the notes after them.", "structure": {"cell": {"a": 3.535, "c": 6.549}, "sites": [["Ni", "1a", 0, 0, 0], ["Ni", "1c", 0.5, 0.5, 0], ["Ni", "4i", 0, 0.5, 0.2624], ["As", "1b", 0, 0, 0.5]], "relaxed_in": "r²SCAN", "starting_structure": "a calculated one from the Alexandria database"}, "values": {"sites": {"Ni1": {"Vzz_1e21_V_per_m2": -0.14, "asymmetry": 0.0, "isotope": "61Ni", "quadrupole_coupling_size_MHz": 0.543, "highest_NQR_line_MHz": 0.271}, "Ni2": {"Vzz_1e21_V_per_m2": 2.87, "asymmetry": 0.0, "isotope": "61Ni", "quadrupole_coupling_size_MHz": 11.3, "highest_NQR_line_MHz": 5.63}, "Ni3": {"Vzz_1e21_V_per_m2": -1.43, "asymmetry": 0.36, "isotope": "61Ni", "quadrupole_coupling_size_MHz": 5.61, "highest_NQR_line_MHz": 2.87}, "As": {"Vzz_1e21_V_per_m2": 0.06, "asymmetry": 0.0, "Vzz_axis": "along c", "isotope": "75As", "quadrupole_coupling_size_MHz": 0.441, "highest_NQR_line_MHz": 0.22}}}, "ground_state": {"method": "r²SCAN", "program": "our DFT code", "energy_above_hull_meV_per_atom": 80, "magnetic_order": "antiferromagnetic"}, "notes_on_the_results": {"notes": ["At As, a coarser mesh of k-points changes the gradient by 40%.", "By Löwdin's projections, As's p orbital along the axis of Vzz holds 1.29 electrons, and the two across it 1.30 each on average. These counts move charge from anions to cations, so they compare only between sites with like neighbours, and to about 0.03 electron. In our tests an imbalance of under 0.2 electron followed the gradient poorly.", "The gradient at Ni1, Ni2 and Ni3 is less sure than the known error says. In our repeats of gradients over 0.3 × 10²¹ V/m² that passed our other checks, our DFT code's and VASP's sizes differed by over a quarter at 17 of 48 sites of Ni and 12 of 44 of Ir, against 4% of all others.", "At Ni1, Ni2 and Ni3, a coarser mesh of k-points may change the gradient by up to a quarter, or by 0.04 × 10²¹ V/m² where it is small."]}, "run_times": {"this_property": ["Our DFT code, r²SCAN single point with electric field gradients, 2 runs (14 atoms, spin-polarised): 31 s (588 k-points) and 62 s (1,176 k-points) on 16 vCPUs (AMD EPYC).", "Our DFT code, r²SCAN single point (14 atoms, 588 k-points, spin-polarised): 22 s on 16 vCPUs (AMD EPYC).", "Together these used 31 vCPU-minutes."]}}